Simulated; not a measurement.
{"formula": "LiGdF4", "space_group": "I4_1/a", "property": "relaxed structure and ground state", "method": {"name": "revPBE", "program": "dft", "in_general": "The crystal is relaxed with density functional theory in a plane-wave PAW code, using revPBE, a GGA functional, with spin. DFT starts from a learned potential's guess (PET-MAD or PET-OMat) where that lies near the starting structure, and from the starting structure too where the guess goes far. A few collinear magnetic orders are tried wherever a moment survives, and the relaxation keeps the starting symmetry unless such an order lowers it. All this is at 0 K, for perfectly ordered crystals, without zero-point energy, spin–orbit coupling, a Hubbard U or long-range dispersion forces."}, "caution": "Some of these results are doubtful; see the notes after them.", "structure": {"origin_choice": 2, "cell": {"a": 5.356, "c": 11.17}, "sites": [["Li", "4a", 0, 0.25, 0.125], ["Gd", "4b", 0, 0.25, 0.625], ["F", "16f", 0.1648, 0.0318, 0.7949]], "relaxed_in": "revPBE", "starting_structure": "a calculated one, made by putting other elements into a structure from the Materials Project or the Crystallography Open Database and relaxing it with the learned potential PET-OMat", "before_relaxation": {"space_group": "I4_1/a", "origin_choice": 2, "cell": {"a": 5.285, "c": 11.048}, "sites": [["Li", "4a", 0, 0.25, 0.125], ["Gd", "4b", 0, 0.25, 0.625], ["F", "16f", 0.1624, 0.0298, 0.7948]]}}, "values": {"volume_Å3_per_atom": 13.35, "density_g_per_cm3": 4.98, "formation_energy_eV_per_atom": -3.591, "band_gap_eV": 4.65, "least_direct_gap_eV": 4.65, "magnetic_order": "antiferromagnetic", "net_spin_moment_μB_per_formula_unit": 0.0, "largest_atomic_spin_moment_μB": 6.84}, "notes_on_the_results": {"notes": ["Relaxed LiGdF₄: space group I4_1/a, 12 atoms in the primitive cell, 13.35 Å³ per atom, 4.98 g/cm³", "Neighbours: Li has 4 F at 1.96 Å [LiF₄ tetrahedron, angles 102 to 126°]. Gd has 8 F (4 at 2.32 and 4 at 2.40 Å) [GdF₈ triangular dodecahedron]. F has 1 Li at 1.96 Å and 2 Gd at 2.32 and 2.40 Å. The shortest Li–Gd distance is 3.79 Å, Li–Li 3.87 Å and Gd–Gd 3.87 Å.", "Formation energy: −3.591 eV per atom, from bcc Li (space group Im-3m), ferromagnetic hcp Gd (space group P6_3/mmc) and F₂ molecules.", "Magnetism: undecided, since the lowest states are too close to rank with confidence. One has a net moment of 7.0 μB per formula unit, and the results here are for another, which is antiferromagnetic, with no net moment. Spins are opposed in all of the Gd–Gd pairs at 3.87 Å and in none at 5.36 Å. The spins form alternating (001) layers, 2.8 Å apart. The moments within atomic spheres, whose radii are about 0.4 of each atom's shortest bond and so grow with it, are Gd ±6.84 μB.", "This is the lowest state found from six collinear starts. On the structure relaxed from parallel spins, rougher runs with fewer k-points give the states these energies in meV per Gd, by the share of Gd–Gd pairs that are opposed: this order (all at 3.87 Å and none at 5.36 Å), −0.4; 3/4 at 3.87 Å and half at 5.36 Å, −0.3; half at 3.87 Å and all at 5.36 Å, −0.2; half at 3.87 Å and none at 5.36 Å, −0.2; parallel, 0. With the full k-points, and relaxed only where that promised a gain, this state lies 0.4 meV per Gd below parallel spins. This order promised next to none, so its structure is the one to which the parallel start relaxed. The gap depends on the order: in revPBE and on the same k-points, the other state, with a net moment of 7.0 μB per formula unit, has a gap that is 0.08 eV narrower. The list leaves out further states, from −0.1 up.", "Band gap (revPBE): 4.65 eV, direct, at a point near k = (0.25, 0.21, 1). The conduction bands are as low at Γ, to within 0.01 eV. Here k is in the reciprocal axes of the conventional cell."]}, "run_times": {"this_calculation": ["revPBE single point, 10 runs (spin-polarised): from 6 s (12 atoms, 36 k-points, light settings) to 17 s (24 atoms, 32 k-points, light settings) on 4 vCPUs, summing to 2.0 min.", "revPBE relaxation (12 atoms, 75 k-points, spin-polarised, 6 steps): 16 s on 4 vCPUs (Intel Xeon).", "revPBE single point with band energies (12 atoms, 245 k-points, bands at 82 k-points, spin-polarised): 11 s on 16 vCPUs (AMD EPYC).", "revPBE single point with band energies (12 atoms, 245 k-points, bands at 21 k-points, spin-polarised): 26 s on 4 vCPUs (Intel Xeon).", "Together these used 14 vCPU-minutes."]}}